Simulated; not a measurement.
{"material": "monolayer PtS₂ on Ru(10-10)", "family": "contacts to monolayer semiconductors", "design": {"channel": "PtS2", "contact": "Ru", "face": "(10-10)"}, "system": "monolayer PtS₂ on Ru(10-10)", "channel": "PtS₂", "contact": "Ru", "contact_structure": "hcp", "contact_face": "(10-10)", "method": "One unstrained sheet on a slab of the contact, relaxed in r²SCAN+rVV10 by our DFT code, with 0.1 eV of Gaussian smearing, from a structure that the learned potential PET-MAD had chosen and relaxed. The free sheet's HSE06 band edges, with spin–orbit shifts from r²SCAN in VASP, are placed by the electrostatic potential at the sheet's innermost atoms. The values are the cells' weighted mean.", "check_against_measurements": {"summary": "Against published spectra of 18 monolayers on clean conductors (such as those of Bruix et al.), hole barriers were 0.20 eV off (root mean square, and 0.64 at worst), and the change from one channel to another 0.13 eV off, while three monolayer transistors' electron barriers (Xing et al. and Liu et al.) were 0.16 to 0.63 eV under the calculated ones. The change from one contact to another is much less sure: in those spectra it was 0.23 eV off, no better than predicting no change (0.20), and in devices, mostly of thicker flakes that were calculated as one sheet, it was 0.34 eV off against 0.42, a gain that rests on one laboratory's series, with only 5 of 14 large calculated changes measured at half their size or more. One more measured contact gave no result, as its relaxation didn't settle. A later comparison, with one spectrum each of MoSSe, WSSe, PtTe₂, phosphorene, arsenene and PbI₂ (such as that of Sakano et al.), was worse: their hole barriers were 0.38 eV off (0.73 for phosphorene), and a change of channel 0.41 eV, against 0.73 for predicting none. Beyond those, only the dichalcogenides of Mo and W, PtSe₂, InSe and GaSe were compared. The other properties, the metallic compounds and most of the other contacts weren't.", "properties": {"electron barrier": {"bar": "missed, with an error of 0.23 eV in a change of contact in spectra, against 0.20 for predicting no change, though it met the bar in devices and, over all the spectra, for a change of channel", "least_change_taken_as_resolved": "0.45 eV"}, "hole barrier": {"bar": "missed, with an error of 0.23 eV in a change of contact in spectra, against 0.20 for predicting no change, though it met the bar in devices and, over all the spectra, for a change of channel", "least_change_taken_as_resolved": "0.45 eV"}}, "failed": {"a barrier's change between two contacts, against spectra": "an error in a change of 0.23 eV, against a bar of 0.40 and 0.20 for predicting no change, though it beat that against devices"}}, "limits": "This is an ideal, clean and static contact to an undoped sheet, unlike a metal that is evaporated straight onto one. The free sheet's edges are moved rigidly, which leaves out the contact's screening of the gap and the mixing of their states. Barriers read from transistors can be far lower. Only pure Fe, Co and Ni have spin, and no charge density wave is looked for, though a contact's free top layer can relax into one. The sheet can shift one thin slab's work function by up to about 0.3 eV.", "caution": "Some of these results are doubtful; see the notes after them.", "definitions": "The electron barrier is the sheet's conduction edge less the Fermi level, and the hole barrier the Fermi level less its valence edge. The spacing is between the two facing planes of atoms. The work of separation parts the two without letting either relax.", "free_sheet": {"structure": "1T", "lattice_A": [3.523, 3.523], "ionisation_energy_eV": 6.964, "electron_affinity_eV": 4.313}, "values": {"electron_barrier_eV": 1.986, "hole_barrier_eV": 0.665, "work_function_of_slab_underside_eV": 4.841, "vacuum_level_change_on_adding_sheet_eV": 0.756, "rigid_work_of_separation_J_per_m2": 4.182, "spacing_between_outer_planes_A": 1.67}, "cells": [{"contact_thickness": "8 planes", "contact_strains": [0.0286, 0.0128], "area_A2": 107.5, "weight": 0.5, "values": {"electron_barrier_eV": 1.869, "hole_barrier_eV": 0.781, "work_function_of_slab_underside_eV": 4.836, "vacuum_level_change_on_adding_sheet_eV": 0.642, "rigid_work_of_separation_J_per_m2": 3.935, "spacing_between_outer_planes_A": 1.674}, "largest_force_eV_per_A": 0.032, "structure_from_learned_potential": {"cell_A": [[-7.047, 0.0, 0.0], [-1.762, -15.256, 0.0], [0.0, 0.0, 26.353]], "symbols": ["Pt", "S", "S", "Pt", "S", "S", "Pt", "S", "S", "Pt", "S", "S", "Pt", "S", "S", "Pt", "S", "S", "Pt", "S", "S", "Pt", "S", "S", "Pt", "S", "S", "Pt", "S", "S", "Ru", "Ru", "Ru", "Ru", "Ru", "Ru", "Ru", "Ru", "Ru", "Ru", "Ru", "Ru", "Ru", "Ru", "Ru", "Ru", "Ru", "Ru", "Ru", "Ru", "Ru", "Ru", "Ru", "Ru", "Ru", "Ru", "Ru", "Ru", "Ru", "Ru", "Ru", "Ru", "Ru", "Ru", "Ru", "Ru", "Ru", "Ru", "Ru", "Ru", "Ru", "Ru", "Ru", "Ru", "Ru", "Ru", "Ru", "Ru", "Ru", "Ru", "Ru", "Ru", "Ru", "Ru", "Ru", "Ru", "Ru", "Ru", "Ru", "Ru", "Ru", "Ru", "Ru", "Ru", "Ru", "Ru", "Ru", "Ru", "Ru", "Ru", "Ru", "Ru"], "positions_A": [[-13.003, -22.431, 18.053], [-13.028, -20.23, 18.851], [-10.764, -22.016, 15.681], [-9.533, -22.524, 17.79], [-9.758, -20.307, 18.733], [-7.672, -21.666, 16.651], [-11.453, -19.468, 17.323], [-11.455, -16.911, 18.934], [-9.653, -18.471, 16.061], [-13.041, -16.169, 17.198], [-12.33, -15.106, 19.257], [-11.169, -15.285, 16.051], [-7.869, -19.458, 17.526], [-7.751, -17.264, 18.404], [-6.301, -18.832, 15.922], [-9.503, -16.345, 17.218], [-9.28, -14.38, 18.548], [-7.241, -14.696, 15.939], [-11.105, -13.268, 17.584], [-11.137, -11.43, 19.116], [-9.54, -11.815, 15.685], [-7.567, -13.174, 17.63], [-7.656, -11.409, 19.148], [-5.811, -12.088, 16.665], [-9.412, -10.297, 17.995], [-9.456, -8.143, 19.195], [-7.655, -9.39, 16.74], [-5.88, -10.235, 18.027], [-6.18, -8.212, 19.353], [-4.063, -9.146, 16.792], [-1.115, -10.144, 14.566], [-3.904, -13.513, 14.548], [-0.61, -5.122, 14.477], [-3.378, -8.462, 14.611], [-6.013, -11.793, 14.446], [-0.031, -0.092, 14.546], [-2.698, -3.401, 14.486], [-5.537, -6.804, 14.469], [-4.87, -1.724, 14.62], [-8.502, -12.694, 13.77], [-2.469, -0.813, 13.793], [-7.955, -7.635, 13.771], [-3.6, -10.992, 13.795], [-6.398, -14.383, 13.808], [-7.329, -2.575, 13.785], [-3.071, -5.96, 13.75], [-5.765, -9.313, 13.768], [-5.166, -4.256, 13.784], [-7.144, -11.018, 12.265], [-2.838, -14.409, 12.265], [-6.557, -5.933, 12.265], [-2.251, -9.323, 12.265], [-4.991, -12.714, 12.265], [-5.97, -0.848, 12.265], [-1.664, -4.238, 12.265], [-4.404, -7.628, 12.265], [-3.817, -2.543, 12.265], [-7.438, -13.561, 11.514], [-1.37, -1.695, 11.514], [-6.851, -8.476, 11.514], [-2.545, -11.866, 11.514], [-3.523, 0.0, 11.514], [-6.264, -3.39, 11.514], [-1.957, -6.781, 11.514], [-4.698, -10.171, 11.514], [-4.11, -5.085, 11.514], [-6.068, -11.866, 9.91], [-7.047, 0.0, 9.91], [-5.481, -6.781, 9.91], [-8.221, -10.171, 9.91], [-3.915, -13.561, 9.91], [-4.893, -1.695, 9.91], [-7.634, -5.085, 9.91], [-3.328, -8.476, 9.91], [-2.74, -3.39, 9.91], [-6.362, -14.409, 9.151], [-7.34, -2.543, 9.151], [-5.774, -9.323, 9.151], [-8.515, -12.714, 9.151], [-2.447, -0.848, 9.151], [-5.187, -4.238, 9.151], [-7.927, -7.628, 9.151], [-3.621, -11.018, 9.151], [-3.034, -5.933, 9.151], [-4.991, -12.714, 7.636], [-5.97, -0.848, 7.636], [-4.404, -7.628, 7.636], [-7.144, -11.018, 7.636], [-2.838, -14.409, 7.636], [-3.817, -2.543, 7.636], [-6.557, -5.933, 7.636], [-2.251, -9.323, 7.636], [-1.664, -4.238, 7.636], [-3.523, 0.0, 7.0], [-6.264, -3.39, 7.0], [-4.698, -10.171, 7.0], [-7.438, -13.561, 7.0], [-1.37, -1.695, 7.0], [-4.11, -5.085, 7.0], [-6.851, -8.476, 7.0], [-2.545, -11.866, 7.0], [-1.957, -6.781, 7.0]]}, "structure_after_dft": {"cell_A": [[-7.047, 0.0, 0.0], [-1.762, -15.256, 0.0], [0.0, 0.0, 26.353]], "symbols": ["Pt", "S", "S", "Pt", "S", "S", "Pt", "S", "S", "Pt", "S", "S", "Pt", "S", "S", "Pt", "S", "S", "Pt", "S", "S", "Pt", "S", "S", "Pt", "S", "S", "Pt", "S", "S", "Ru", "Ru", "Ru", "Ru", "Ru", "Ru", "Ru", "Ru", "Ru", "Ru", "Ru", "Ru", "Ru", "Ru", "Ru", "Ru", "Ru", "Ru", "Ru", "Ru", "Ru", "Ru", "Ru", "Ru", "Ru", "Ru", "Ru", "Ru", "Ru", "Ru", "Ru", "Ru", "Ru", "Ru", "Ru", "Ru", "Ru", "Ru", "Ru", "Ru", "Ru", "Ru", "Ru", "Ru", "Ru", "Ru", "Ru", "Ru", "Ru", "Ru", "Ru", "Ru", "Ru", "Ru", "Ru", "Ru", "Ru", "Ru", "Ru", "Ru", "Ru", "Ru", "Ru", "Ru", "Ru", "Ru", "Ru", "Ru", "Ru", "Ru", "Ru", "Ru"], "positions_A": [[-13.106, -22.413, 18.038], [-13.095, -20.203, 18.83], [-10.774, -22.001, 15.628], [-9.61, -22.489, 17.75], [-9.86, -20.29, 18.695], [-7.75, -21.617, 16.615], [-11.543, -19.47, 17.257], [-11.493, -16.935, 18.898], [-9.731, -18.368, 16.055], [-13.078, -16.156, 17.209], [-12.422, -15.19, 19.357], [-11.24, -15.301, 16.023], [-7.946, -19.403, 17.477], [-7.803, -17.234, 18.398], [-6.349, -18.798, 15.912], [-9.582, -16.288, 17.229], [-9.389, -14.318, 18.519], [-7.265, -14.677, 15.983], [-11.159, -13.137, 17.575], [-11.267, -11.384, 19.163], [-9.53, -11.833, 15.622], [-7.646, -13.127, 17.624], [-7.726, -11.374, 19.172], [-5.892, -12.044, 16.67], [-9.526, -10.265, 18.066], [-9.528, -8.111, 19.168], [-7.787, -9.394, 16.741], [-5.984, -10.191, 18.012], [-6.198, -8.103, 19.263], [-4.136, -9.129, 16.779], [-1.106, -10.129, 14.54], [-3.91, -13.51, 14.572], [-0.586, -5.109, 14.483], [-3.389, -8.481, 14.602], [-6.028, -11.793, 14.445], [-0.034, -0.081, 14.565], [-2.685, -3.404, 14.49], [-5.53, -6.796, 14.469], [-4.873, -1.72, 14.594], [-8.52, -12.709, 13.748], [-2.472, -0.811, 13.789], [-7.955, -7.629, 13.75], [-3.604, -10.997, 13.773], [-6.401, -14.374, 13.816], [-7.31, -2.56, 13.786], [-3.065, -5.946, 13.743], [-5.779, -9.308, 13.772], [-5.173, -4.253, 13.778], [-7.144, -11.018, 12.267], [-2.838, -14.409, 12.267], [-6.557, -5.933, 12.267], [-2.251, -9.323, 12.267], [-4.991, -12.714, 12.267], [-5.97, -0.848, 12.267], [-1.664, -4.238, 12.267], [-4.404, -7.628, 12.267], [-3.817, -2.543, 12.267], [-7.438, -13.561, 11.522], [-1.37, -1.695, 11.522], [-6.851, -8.476, 11.522], [-2.545, -11.866, 11.522], [-3.523, 0.0, 11.522], [-6.264, -3.39, 11.522], [-1.957, -6.781, 11.522], [-4.698, -10.171, 11.522], [-4.11, -5.085, 11.522], [-6.068, -11.866, 9.911], [-7.047, 0.0, 9.911], [-5.481, -6.781, 9.911], [-8.221, -10.171, 9.911], [-3.915, -13.561, 9.911], [-4.893, -1.695, 9.911], [-7.634, -5.085, 9.911], [-3.328, -8.476, 9.911], [-2.74, -3.39, 9.911], [-6.362, -14.409, 9.162], [-7.34, -2.543, 9.162], [-5.774, -9.323, 9.162], [-8.515, -12.714, 9.162], [-2.447, -0.848, 9.162], [-5.187, -4.238, 9.162], [-7.927, -7.628, 9.162], [-3.621, -11.018, 9.162], [-3.034, -5.933, 9.162], [-4.991, -12.714, 7.638], [-5.97, -0.848, 7.638], [-4.404, -7.628, 7.638], [-7.144, -11.018, 7.638], [-2.838, -14.409, 7.638], [-3.817, -2.543, 7.638], [-6.557, -5.933, 7.638], [-2.251, -9.323, 7.638], [-1.664, -4.238, 7.638], [-3.523, 0.0, 7.011], [-6.264, -3.39, 7.011], [-4.698, -10.171, 7.011], [-7.438, -13.561, 7.011], [-1.37, -1.695, 7.011], [-4.11, -5.085, 7.011], [-6.851, -8.476, 7.011], [-2.545, -11.866, 7.011], [-1.957, -6.781, 7.011]]}}, {"contact_thickness": "10 planes", "contact_strains": [0.0286, 0.0128], "area_A2": 107.5, "weight": 0.5, "values": {"electron_barrier_eV": 2.102, "hole_barrier_eV": 0.548, "work_function_of_slab_underside_eV": 4.845, "vacuum_level_change_on_adding_sheet_eV": 0.871, "rigid_work_of_separation_J_per_m2": 4.429, "spacing_between_outer_planes_A": 1.666}, "largest_force_eV_per_A": 0.03, "structure_from_learned_potential": {"cell_A": [[-7.047, 0.0, 0.0], [-1.762, -15.256, 0.0], [0.0, 0.0, 28.67]], "symbols": ["Pt", "S", "S", "Pt", "S", "S", "Pt", "S", "S", "Pt", "S", "S", "Pt", "S", "S", "Pt", "S", "S", "Pt", "S", "S", "Pt", "S", "S", "Pt", "S", "S", "Pt", "S", "S", "Ru", "Ru", "Ru", "Ru", "Ru", "Ru", "Ru", "Ru", "Ru", "Ru", "Ru", "Ru", "Ru", "Ru", "Ru", "Ru", "Ru", "Ru", "Ru", "Ru", "Ru", "Ru", "Ru", "Ru", "Ru", "Ru", "Ru", "Ru", "Ru", "Ru", "Ru", "Ru", "Ru", "Ru", "Ru", "Ru", "Ru", "Ru", "Ru", "Ru", "Ru", "Ru", "Ru", "Ru", "Ru", "Ru", "Ru", "Ru", "Ru", "Ru", "Ru", "Ru", "Ru", "Ru", "Ru", "Ru", "Ru", "Ru", "Ru", "Ru", "Ru", "Ru", "Ru", "Ru", "Ru", "Ru", "Ru", "Ru", "Ru", "Ru", "Ru", "Ru", "Ru", "Ru", "Ru", "Ru", "Ru", "Ru", "Ru", "Ru", "Ru", "Ru", "Ru", "Ru", "Ru", "Ru", "Ru", "Ru", "Ru", "Ru"], "positions_A": [[-13.018, -12.686, 19.636], [-13.031, -10.121, 21.254], [-11.22, -11.688, 18.375], [-9.436, -12.676, 19.841], [-9.318, -10.482, 20.718], [-7.869, -12.05, 18.236], [-11.068, -9.564, 19.531], [-10.843, -7.602, 20.863], [-8.808, -7.912, 18.25], [-12.671, -6.49, 19.905], [-12.706, -4.648, 21.435], [-11.108, -5.037, 17.996], [-7.563, -9.387, 19.509], [-6.851, -8.308, 21.56], [-5.688, -8.505, 18.363], [-9.134, -6.392, 19.943], [-9.226, -4.629, 21.464], [-7.375, -5.307, 18.981], [-10.982, -3.516, 20.313], [-11.026, -1.36, 21.509], [-9.225, -2.61, 19.058], [-7.449, -3.456, 20.343], [-7.75, -1.434, 21.67], [-5.633, -2.367, 19.107], [-9.34, -0.487, 20.105], [-9.563, 1.73, 21.047], [-7.479, 0.371, 18.967], [-5.763, -0.394, 20.367], [-5.785, 1.807, 21.163], [-3.522, 0.021, 17.992], [-1.152, -10.2, 16.933], [-3.939, -13.598, 16.791], [-0.53, -5.01, 16.762], [-3.36, -8.568, 16.859], [-6.027, -11.877, 16.801], [-0.058, -0.022, 16.785], [-2.684, -3.365, 16.88], [-5.469, -6.732, 16.861], [-4.943, -1.68, 16.924], [-8.495, -12.732, 16.098], [-2.474, -0.854, 16.086], [-7.965, -7.6, 16.12], [-3.61, -11.05, 16.098], [-6.4, -14.434, 16.064], [-7.331, -2.531, 16.081], [-3.021, -5.914, 16.084], [-5.799, -9.288, 16.106], [-5.167, -4.211, 16.11], [-7.144, -11.018, 14.581], [-2.838, -14.409, 14.581], [-6.557, -5.933, 14.581], [-2.251, -9.323, 14.581], [-4.991, -12.714, 14.581], [-5.97, -0.848, 14.581], [-1.664, -4.238, 14.581], [-4.404, -7.628, 14.581], [-3.817, -2.543, 14.581], [-7.438, -13.561, 13.815], [-1.37, -1.695, 13.815], [-6.851, -8.476, 13.815], [-2.545, -11.866, 13.815], [-3.523, 0.0, 13.815], [-6.264, -3.39, 13.815], [-1.957, -6.781, 13.815], [-4.698, -10.171, 13.815], [-4.11, -5.085, 13.815], [-6.068, -11.866, 12.245], [-7.047, 0.0, 12.245], [-5.481, -6.781, 12.245], [-8.221, -10.171, 12.245], [-3.915, -13.561, 12.245], [-4.893, -1.695, 12.245], [-7.634, -5.085, 12.245], [-3.328, -8.476, 12.245], [-2.74, -3.39, 12.245], [-6.362, -14.409, 11.502], [-7.34, -2.543, 11.502], [-5.774, -9.323, 11.502], [-8.515, -12.714, 11.502], [-2.447, -0.848, 11.502], [-5.187, -4.238, 11.502], [-7.927, -7.628, 11.502], [-3.621, -11.018, 11.502], [-3.034, -5.933, 11.502], [-4.991, -12.714, 9.913], [-5.97, -0.848, 9.913], [-4.404, -7.628, 9.913], [-7.144, -11.018, 9.913], [-2.838, -14.409, 9.913], [-3.817, -2.543, 9.913], [-6.557, -5.933, 9.913], [-2.251, -9.323, 9.913], [-1.664, -4.238, 9.913], [-3.523, 0.0, 9.151], [-6.264, -3.39, 9.151], [-4.698, -10.171, 9.151], [-7.438, -13.561, 9.151], [-1.37, -1.695, 9.151], [-4.11, -5.085, 9.151], [-6.851, -8.476, 9.151], [-2.545, -11.866, 9.151], [-1.957, -6.781, 9.151], [-3.915, -13.561, 7.633], [-4.893, -1.695, 7.633], [-3.328, -8.476, 7.633], [-6.068, -11.866, 7.633], [-7.047, 0.0, 7.633], [-2.74, -3.39, 7.633], [-5.481, -6.781, 7.633], [-8.221, -10.171, 7.633], [-7.634, -5.085, 7.633], [-2.447, -0.848, 7.0], [-5.187, -4.238, 7.0], [-3.621, -11.018, 7.0], [-6.362, -14.409, 7.0], [-7.34, -2.543, 7.0], [-3.034, -5.933, 7.0], [-5.774, -9.323, 7.0], [-8.515, -12.714, 7.0], [-7.927, -7.628, 7.0]]}, "structure_after_dft": {"cell_A": [[-7.047, 0.0, 0.0], [-1.762, -15.256, 0.0], [0.0, 0.0, 28.67]], "symbols": ["Pt", "S", "S", "Pt", "S", "S", "Pt", "S", "S", "Pt", "S", "S", "Pt", "S", "S", "Pt", "S", "S", "Pt", "S", "S", "Pt", "S", "S", "Pt", "S", "S", "Pt", "S", "S", "Ru", "Ru", "Ru", "Ru", "Ru", "Ru", "Ru", "Ru", "Ru", "Ru", "Ru", "Ru", "Ru", "Ru", "Ru", "Ru", "Ru", "Ru", "Ru", "Ru", "Ru", "Ru", "Ru", "Ru", "Ru", "Ru", "Ru", "Ru", "Ru", "Ru", "Ru", "Ru", "Ru", "Ru", "Ru", "Ru", "Ru", "Ru", "Ru", "Ru", "Ru", "Ru", "Ru", "Ru", "Ru", "Ru", "Ru", "Ru", "Ru", "Ru", "Ru", "Ru", "Ru", "Ru", "Ru", "Ru", "Ru", "Ru", "Ru", "Ru", "Ru", "Ru", "Ru", "Ru", "Ru", "Ru", "Ru", "Ru", "Ru", "Ru", "Ru", "Ru", "Ru", "Ru", "Ru", "Ru", "Ru", "Ru", "Ru", "Ru", "Ru", "Ru", "Ru", "Ru", "Ru", "Ru", "Ru", "Ru", "Ru", "Ru"], "positions_A": [[-13.072, -12.544, 19.605], [-13.309, -9.414, 21.543], [-11.262, -11.58, 18.37], [-9.472, -12.594, 19.761], [-9.283, -10.42, 20.701], [-7.892, -11.974, 18.191], [-11.014, -9.449, 19.457], [-10.533, -7.62, 20.833], [-8.687, -7.94, 18.142], [-12.084, -6.042, 21.235], [-12.833, -3.994, 21.872], [-11.128, -5.088, 17.935], [-7.492, -9.373, 19.536], [-6.391, -7.535, 22.222], [-5.677, -8.554, 18.28], [-8.929, -6.38, 19.786], [-9.203, -4.666, 21.391], [-7.077, -5.237, 19.038], [-11.02, -3.444, 20.465], [-11.053, -1.128, 21.516], [-9.319, -2.648, 19.044], [-7.472, -3.333, 20.34], [-7.754, -1.233, 21.513], [-5.62, -2.286, 19.128], [-9.4, -0.416, 20.007], [-9.629, 1.797, 20.977], [-7.527, 0.445, 18.883], [-5.825, -0.295, 20.335], [-5.847, 1.926, 21.123], [-3.53, 0.032, 17.916], [-1.16, -10.153, 16.868], [-3.915, -13.582, 16.776], [-0.596, -5.066, 16.845], [-3.353, -8.548, 16.836], [-6.006, -11.876, 16.786], [-0.048, -0.018, 16.743], [-2.72, -3.392, 16.856], [-5.447, -6.75, 16.825], [-4.947, -1.689, 16.904], [-8.497, -12.718, 16.066], [-2.48, -0.857, 16.042], [-7.931, -7.577, 16.041], [-3.592, -11.028, 16.064], [-6.387, -14.418, 16.033], [-7.356, -2.554, 16.064], [-3.024, -5.911, 16.036], [-5.787, -9.305, 16.067], [-5.19, -4.226, 16.07], [-7.144, -11.018, 14.553], [-2.838, -14.409, 14.553], [-6.557, -5.933, 14.553], [-2.251, -9.323, 14.553], [-4.991, -12.714, 14.553], [-5.97, -0.848, 14.553], [-1.664, -4.238, 14.553], [-4.404, -7.628, 14.553], [-3.817, -2.543, 14.553], [-7.438, -13.561, 13.792], [-1.37, -1.695, 13.792], [-6.851, -8.476, 13.792], [-2.545, -11.866, 13.792], [-3.523, 0.0, 13.792], [-6.264, -3.39, 13.792], [-1.957, -6.781, 13.792], [-4.698, -10.171, 13.792], [-4.11, -5.085, 13.792], [-6.068, -11.866, 12.232], [-7.047, 0.0, 12.232], [-5.481, -6.781, 12.232], [-8.221, -10.171, 12.232], [-3.915, -13.561, 12.232], [-4.893, -1.695, 12.232], [-7.634, -5.085, 12.232], [-3.328, -8.476, 12.232], [-2.74, -3.39, 12.232], [-6.362, -14.409, 11.484], [-7.34, -2.543, 11.484], [-5.774, -9.323, 11.484], [-8.515, -12.714, 11.484], [-2.447, -0.848, 11.484], [-5.187, -4.238, 11.484], [-7.927, -7.628, 11.484], [-3.621, -11.018, 11.484], [-3.034, -5.933, 11.484], [-4.991, -12.714, 9.9], [-5.97, -0.848, 9.9], [-4.404, -7.628, 9.9], [-7.144, -11.018, 9.9], [-2.838, -14.409, 9.9], [-3.817, -2.543, 9.9], [-6.557, -5.933, 9.9], [-2.251, -9.323, 9.9], [-1.664, -4.238, 9.9], [-3.523, 0.0, 9.152], [-6.264, -3.39, 9.152], [-4.698, -10.171, 9.152], [-7.438, -13.561, 9.152], [-1.37, -1.695, 9.152], [-4.11, -5.085, 9.152], [-6.851, -8.476, 9.152], [-2.545, -11.866, 9.152], [-1.957, -6.781, 9.152], [-3.915, -13.561, 7.621], [-4.893, -1.695, 7.621], [-3.328, -8.476, 7.621], [-6.068, -11.866, 7.621], [-7.047, 0.0, 7.621], [-2.74, -3.39, 7.621], [-5.481, -6.781, 7.621], [-8.221, -10.171, 7.621], [-7.634, -5.085, 7.621], [-2.447, -0.848, 6.994], [-5.187, -4.238, 6.994], [-3.621, -11.018, 6.994], [-6.362, -14.409, 6.994], [-7.34, -2.543, 6.994], [-3.034, -5.933, 6.994], [-5.774, -9.323, 6.994], [-8.515, -12.714, 6.994], [-7.927, -7.628, 6.994]]}}], "notes_on_the_results": {"notes": ["in the first cell, the atoms of the sheet's lowest plane lie from 1.09 to 2.25 Å over the contact's top plane, and the barriers are means over places that differ by up to 1.41 eV", "in the second cell, the atoms of the sheet's lowest plane lie from 1.09 to 2.30 Å over the contact's top plane, and the barriers are means over places that differ by up to 1.74 eV", "a bond in the sheet has changed by over 10%, so the barriers only say where the free sheet's edges would lie"]}, "run_times": ["starting structure from the learned potential PET-MAD, 2 runs (102 to 120 atoms): 89 to 91 s each on 16 vCPUs (Intel Xeon).", "r²SCAN+rVV10 relaxation in our DFT code, 3 runs (102 to 120 atoms): 552 to 5,506 s each on 60 vCPUs (AMD EPYC, Intel Xeon).", "r²SCAN+rVV10 single point in our DFT code, 2 runs (102 to 120 atoms): 200 to 252 s each on 60 vCPUs (AMD EPYC, Intel Xeon).", "r²SCAN+rVV10 single points on the whole and its two parts in our DFT code, 2 runs (102 to 120 atoms): 204 to 443 s each on 60 vCPUs (AMD EPYC)."]}